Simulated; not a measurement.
{"series": "on hydroxylated MgO(111), with 13.1 bridging OH per nm²: MgCp₂ loses one Cp after another, the first as it arrives from the gas", "what_changes": "the number of ligands already lost", "about": "These values are gathered from the members' own records, and the series may have further members that aren't given here. A pair of members is compared in the methods that have both. The methods disagree on it if two put it in opposite orders, each by more than any stated margin, and it's otherwise too close to tell if one is within that margin. Signs are counted likewise. A percentage is null where the mean size is within the margin. Agreement between methods doesn't show that they're right.", "quantities": [{"quantity": "the largest rise on the whole way from the reactants to the products, any desorption included, in eV", "methods_and_checks": ["Plane-wave PAW DFT on slabs in the DFT code, with no zero-point terms. A learned potential proposed the structures, r²SCAN+rVV10 converged them, and any other method is a single point on those. This sort of step missed our check against measurements. Against 4 measured apparent activation energies, of silanes with silica's OH and of water with Al–CH₃, with zero-point terms added, r²SCAN+rVV10 was off by 0.27 eV on average (31% of their mean size), and too low in 2. On the same structures the error was 0.26 eV (30%) in HSE06-D3(BJ), 0.28 eV (33%) in rev-vdW-DF2, 0.48 eV (56%) in RPBE. Of 5 differences over 0.3 eV between those cases, r²SCAN+rVV10 had the right sign in 3, and was off by 0.45 eV (55%) on average. One reference was measured in supercritical CO₂, and one is our slope through two measured rates. No barrier of a metal precursor, or on a nitride, was checked. As a rough test of energies, one molecule's ligand exchanges in r²SCAN+rVV10 released this share of a whole cycle's measured heat, which includes the film's condensation: 72% for Al₂O₃. RPBE has no dispersion term, so can put a state that dispersion binds, as it does a large adsorbed molecule, far too high. The methods' agreement is therefore also counted without it."], "members": [{"member": "0", "note": "Its own record lists a doubt. Its path starts with a bond already parted, so its barrier may be only a later part's.", "r²SCAN+rVV10": 0.9, "HSE06-D3(BJ)": 0.99, "rev-vdW-DF2": 0.82, "RPBE": 1.0, "ωB97M-V": 1.05}, {"member": "1", "note": "No saddle was found.", "r²SCAN+rVV10": 2.71, "HSE06-D3(BJ)": 2.8, "rev-vdW-DF2": 2.37, "RPBE": 1.85, "ωB97M-V": 2.68}], "agreement": {"margin": 0.03, "all methods but RPBE": {"on_each_member's_sign": {"agree": 2, "disagree": 0}, "on_each_pair's_order": {"agree": 1, "disagree": 0}}, "all methods": {"on_each_member's_sign": {"agree": 2, "disagree": 0}, "on_each_pair's_order": {"agree": 1, "disagree": 0}}, "HSE06-D3(BJ) against r²SCAN+rVV10": {"on_each_member's_sign": {"agree": 2, "disagree": 0}, "on_each_pair's_order": {"agree": 1, "disagree": 0}, "mean_difference": 0.09, "mean_absolute_difference_as_percent_of_the_mean_size": 5.0, "mean_absolute_difference_in_changes_between_members_as_percent_of_their_mean_size": 0.0}, "rev-vdW-DF2 against r²SCAN+rVV10": {"on_each_member's_sign": {"agree": 2, "disagree": 0}, "on_each_pair's_order": {"agree": 1, "disagree": 0}, "mean_difference": -0.21, "mean_absolute_difference_as_percent_of_the_mean_size": 11.6, "mean_absolute_difference_in_changes_between_members_as_percent_of_their_mean_size": 14.4}, "ωB97M-V against r²SCAN+rVV10": {"on_each_member's_sign": {"agree": 2, "disagree": 0}, "on_each_pair's_order": {"agree": 1, "disagree": 0}, "mean_difference": 0.06, "mean_absolute_difference_as_percent_of_the_mean_size": 5.0, "mean_absolute_difference_in_changes_between_members_as_percent_of_their_mean_size": 9.9}, "RPBE against r²SCAN+rVV10": {"on_each_member's_sign": {"agree": 2, "disagree": 0}, "on_each_pair's_order": {"agree": 1, "disagree": 0}, "mean_difference": -0.38, "mean_absolute_difference_as_percent_of_the_mean_size": 26.6, "mean_absolute_difference_in_changes_between_members_as_percent_of_their_mean_size": 53.0}}}, {"quantity": "the reaction energy, in eV", "methods_and_checks": ["Plane-wave PAW DFT on slabs in the DFT code, with no zero-point terms. A learned potential proposed the structures, r²SCAN+rVV10 converged them, and any other method is a single point on those. This sort of step missed our check against measurements. Against 4 measured apparent activation energies, of silanes with silica's OH and of water with Al–CH₃, with zero-point terms added, r²SCAN+rVV10 was off by 0.27 eV on average (31% of their mean size), and too low in 2. On the same structures the error was 0.26 eV (30%) in HSE06-D3(BJ), 0.28 eV (33%) in rev-vdW-DF2, 0.48 eV (56%) in RPBE. Of 5 differences over 0.3 eV between those cases, r²SCAN+rVV10 had the right sign in 3, and was off by 0.45 eV (55%) on average. One reference was measured in supercritical CO₂, and one is our slope through two measured rates. No barrier of a metal precursor, or on a nitride, was checked. As a rough test of energies, one molecule's ligand exchanges in r²SCAN+rVV10 released this share of a whole cycle's measured heat, which includes the film's condensation: 72% for Al₂O₃. RPBE has no dispersion term, so can put a state that dispersion binds, as it does a large adsorbed molecule, far too high. The methods' agreement is therefore also counted without it."], "members": [{"member": "0", "note": "Its own record lists a doubt. Its path starts with a bond already parted, so its barrier may be only a later part's.", "r²SCAN+rVV10": -0.8, "HSE06-D3(BJ)": -1.07, "rev-vdW-DF2": -0.84, "RPBE": -0.39, "ωB97M-V": -0.89}, {"member": "1", "r²SCAN+rVV10": 2.71, "HSE06-D3(BJ)": 2.8, "rev-vdW-DF2": 2.37, "RPBE": 1.85, "ωB97M-V": 2.68}], "agreement": {"margin": 0.03, "all methods but RPBE": {"on_each_member's_sign": {"agree": 2, "disagree": 0}, "on_each_pair's_order": {"agree": 1, "disagree": 0}}, "all methods": {"on_each_member's_sign": {"agree": 2, "disagree": 0}, "on_each_pair's_order": {"agree": 1, "disagree": 0}}, "HSE06-D3(BJ) against r²SCAN+rVV10": {"on_each_member's_sign": {"agree": 2, "disagree": 0}, "on_each_pair's_order": {"agree": 1, "disagree": 0}, "mean_difference": -0.09, "mean_absolute_difference_as_percent_of_the_mean_size": 10.3, "mean_absolute_difference_in_changes_between_members_as_percent_of_their_mean_size": 10.3}, "rev-vdW-DF2 against r²SCAN+rVV10": {"on_each_member's_sign": {"agree": 2, "disagree": 0}, "on_each_pair's_order": {"agree": 1, "disagree": 0}, "mean_difference": -0.19, "mean_absolute_difference_as_percent_of_the_mean_size": 10.8, "mean_absolute_difference_in_changes_between_members_as_percent_of_their_mean_size": 8.5}, "ωB97M-V against r²SCAN+rVV10": {"on_each_member's_sign": {"agree": 2, "disagree": 0}, "on_each_pair's_order": {"agree": 1, "disagree": 0}, "mean_difference": -0.06, "mean_absolute_difference_as_percent_of_the_mean_size": 3.4, "mean_absolute_difference_in_changes_between_members_as_percent_of_their_mean_size": 1.7}, "RPBE against r²SCAN+rVV10": {"on_each_member's_sign": {"agree": 2, "disagree": 0}, "on_each_pair's_order": {"agree": 1, "disagree": 0}, "mean_difference": -0.225, "mean_absolute_difference_as_percent_of_the_mean_size": 36.2, "mean_absolute_difference_in_changes_between_members_as_percent_of_their_mean_size": 36.2}}}]}